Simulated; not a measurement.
{"formula": "AgScSe2", "space_group": "Cm", "property": "band gap", "method": {"name": "HSE06, without phonons or spin–orbit coupling, but for the values that name the coupling", "program": "dft", "known_error": "In our tests on 80 compounds of Cu or Ag, HSE06 missed the measured gap by 0.35 eV on average, and was usually too narrow."}, "notes": ["Coordinates of k are in the reciprocal axes of the conventional cell."], "caution": "The crystal's structure or ground state is in some doubt; see the notes after the results.", "structure": {"cell": {"a": 12.989, "b": 5.323, "c": 5.575, "beta": 114.27}, "sites": [["Ag", "2a", 0, 0, 0], ["Ag", "2a", 0.2258, 0, 0.9251], ["Sc", "2a", 0.4555, 0, 0.5814], ["Sc", "2a", 0.703, 0, 0.2912], ["Se", "2a", 0.227, 0, 0.4041], ["Se", "2a", 0.4737, 0, 0.0843], ["Se", "2a", 0.6827, 0, 0.7936], ["Se", "2a", 0.93, 0, 0.4801]], "relaxed_in": "r²SCAN", "starting_structure": "a calculated one from the Alexandria database"}, "values": {"band_gap_eV": 1.31, "gap_type": "indirect", "valence_top_at": "zone-boundary point k = (0.5, 0.5, −0.5)", "conduction_bottom_at": "zone-boundary point k = (1, 0, 0)", "least_direct_gap_eV": 2.19, "least_direct_gap_at": "zone-boundary point k = (0.5, 0.5, −0.5)", "band_gap_with_spin_orbit_eV": 1.31}, "ground_state": {"method": "r²SCAN", "program": "dft", "energy_above_hull_meV_per_atom": 52, "band_gap_eV": 0.72, "magnetic_order": "none"}, "notes_on_the_results": {"notes": ["Spin–orbit coupling doesn't change the gap in r²SCAN on this structure, and so is taken not to change HSE06's.", "The remaining notes are on the crystal's structure and ground state.", "Another structure of this formula, one from the Materials Project in space group P-3m1, lies 52 meV per atom below the crystal."]}, "run_times": {"this_property": ["HSE06 single point with band energies (8 atoms, 75 k-points, bands at 5 k-points): 38 s on 16 vCPUs (Intel Xeon).", "r²SCAN+SOC single point with band energies (8 atoms, 75 k-points, with a search for the band edges over many further k-points): 50 s on 16 vCPUs (Intel Xeon).", "Together these used 23 vCPU-minutes.", "Of these, the runs added for a study of the band edges with spin–orbit coupling (methods run: r²SCAN+SOC) used 13 vCPU-minutes.", "A calculation may also rest on runs that weren't added for it."]}}